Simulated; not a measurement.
{"formula": "CaMg2Pt2", "space_group": "P4/mbm", "property": "plasma frequency and Fermi velocity", "method": {"name": "r²SCAN", "program": "The DFT code and BoltzTraP2 26.3.1", "known_error": "In our tests on 28 metals, its plasma frequencies missed the measured ones by 13% in the median and were mostly too high, most of all in the magnets Fe and FeSn, at 1.7 and 2.6 times the measured."}, "notes": ["BoltzTraP2 interpolated the bands from 300 irreducible k-points. The sums over the Fermi surface are at 300 K, without spin–orbit coupling. The plasma frequency is Drude's, unscreened. All electrons are taken to have one mean free path λ, which isn't calculated. Correlations that make electrons heavier are left out."], "values": {"plasma_frequency_eV": 5.1, "rms_fermi_velocity_1e5_m_per_s": 7.28, "resistivity_times_mean_free_path_1e-16_ohm_m2": 15.3, "lowest_plasma_frequency_eV": 4.02, "highest_plasma_frequency_eV": 5.56, "resistivity_times_mean_free_path_along_best_axis_1e-16_ohm_m2": 13.4, "resistivity_times_mean_free_path_along_worst_axis_1e-16_ohm_m2": 21.0}, "structure": {"cell": {"a": 7.827, "c": 2.962}, "sites": [["Ca", "2a", 0, 0, 0], ["Mg", "4g", 0.1248, 0.6248, 0], ["Pt", "4h", 0.3284, 0.8284, 0.5]], "relaxed_in": "r²SCAN", "starting_structure": "a calculated one from the Alexandria database"}, "ground_state": {"method": "r²SCAN", "program": "dft", "energy_above_hull_meV_per_atom": 76, "magnetic_order": "none"}, "notes_on_the_results": {"notes": ["The plasma frequency is 5.56 eV in the ab plane and 4.02 along c, with a root mean square of 5.10. On their own k-mesh, these sums have 0.34 states per eV and atom at the Fermi level.", "The resistivity times λ is 13.4 × 10⁻¹⁶ Ω m² in the ab plane and 21.0 along c, with a harmonic mean of 15.3."]}, "run_times": {"this_property": ["r²SCAN single point with band energies (10 atoms, 252 k-points, bands at 54 k-points): 18 s on 4 vCPUs (Intel Xeon).", "r²SCAN single point with band energies, 4 runs (10 atoms, 252 k-points): from 6 s (bands at 300 k-points) to 16 s (bands at 126 k-points) on 16 vCPUs, summing to 43 s.", "BoltzTraP2, band interpolation and Boltzmann transport, 3 runs (10 atoms): from 10 s (9 bands, 126 irreducible k-points) to 12 s (8 bands, 300 irreducible k-points) on 4 vCPUs (Intel Xeon), summing to 33 s.", "Together these used 15 vCPU-minutes."]}}